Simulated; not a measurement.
{"formula": "Gd2MoO6", "space_group": "I-42m", "property": "infrared spectrum", "method": {"name": "r²SCAN, from the harmonic vibrations at Γ and the Born charges, with those charges from Berry phases, and with the electronic permittivity in HSE06", "program": "dft", "known_error": "In our tests of r²SCAN on 200 measured infrared and Raman lines of 41 crystals, half of the frequencies were within 1.6% and nine in ten within 7%, soft ones worst, but no intensity was compared with a measurement; none of those tests was on a magnet."}, "notes": ["In our tests HSE06's electronic permittivity was 5% below the measured one in MnO, and 7 to 25% below PBEsol+U's in four oxides.", "By symmetry, the optical modes are 3A1 + 2B1, seen in Raman spectra alone; 4B2 + 7E, seen in both Raman and infrared spectra; and A2, seen in neither.", "Only a few kinds of bond are examined in naming a mode's motion, so it may also stretch others.", "The lines are at their harmonic, transverse frequencies. Stability away from Γ wasn't calculated. Intensities are areas, averaged over directions and for a mole of the formula as it's written. A relative one has the largest as 100, and is null where symmetry forbids the line. Brackets give the direction of the field that is absorbed. Only the main shares of the kinetic energy are given.", "The remaining notes are on the crystal's structure and ground state.", "In a wide-gap oxide of Ti, V, Nb, Ta, Mo or W, the gap in r²SCAN is typically 0 to 15% below the measured edge of absorption, by our tests.", "r²SCAN can choose the wrong magnetic order, or give one to a crystal that really has none."], "caution": "Some of these results are doubtful; see the notes after them.", "values": {"infrared_active_lines": 11, "strongest_line_cm-1": 800, "its_intensity_km_per_mol": 2877, "total_intensity_km_per_mol": 8238, "highest_polar_longitudinal_frequency_cm-1": 985, "lines": [{"frequency_cm-1": 62, "symmetry": "E (⊥ c)", "relative_intensity": 2, "raman_active": true, "kinetic_energy": "O 44%, Gd 29%, Mo 27%", "motion": "shifts MoO₄ groups"}, {"frequency_cm-1": 128, "symmetry": "E (⊥ c)", "relative_intensity": 0, "raman_active": true, "kinetic_energy": "Gd 73%, O 27%"}, {"frequency_cm-1": 152, "symmetry": "E (⊥ c)", "relative_intensity": 5, "raman_active": true, "kinetic_energy": "O 74%, Gd 25%", "motion": "turns MoO₄ groups"}, {"frequency_cm-1": 186, "symmetry": "B2 (∥ c)", "relative_intensity": 11, "raman_active": true, "kinetic_energy": "Mo 34%, Gd 33%, O 33%", "motion": "shifts MoO₄ groups"}, {"frequency_cm-1": 193, "symmetry": "A1", "relative_intensity": null, "raman_active": true, "kinetic_energy": "Gd 97%"}, {"frequency_cm-1": 235, "symmetry": "A2", "relative_intensity": null, "raman_active": false, "kinetic_energy": "O 100%", "motion": "turns MoO₄ groups"}, {"frequency_cm-1": 249, "symmetry": "E (⊥ c)", "relative_intensity": 0, "raman_active": true, "kinetic_energy": "O 65%, Mo 32%", "motion": "bends MoO₄ groups"}, {"frequency_cm-1": 311, "symmetry": "B2 (∥ c)", "relative_intensity": 2, "raman_active": true, "kinetic_energy": "O 74%, Mo 26%", "motion": "bends MoO₄ groups"}, {"frequency_cm-1": 312, "symmetry": "B1", "relative_intensity": null, "raman_active": true, "kinetic_energy": "O 100%"}, {"frequency_cm-1": 326, "symmetry": "E (⊥ c)", "relative_intensity": 87, "raman_active": true, "kinetic_energy": "O 91%", "motion": "stretches Gd–O"}, {"frequency_cm-1": 364, "symmetry": "A1", "relative_intensity": null, "raman_active": true, "kinetic_energy": "O 97%", "motion": "bends MoO₄ groups"}, {"frequency_cm-1": 365, "symmetry": "B1", "relative_intensity": null, "raman_active": true, "kinetic_energy": "O 100%", "motion": "bends MoO₄ groups"}, {"frequency_cm-1": 428, "symmetry": "B2 (∥ c)", "relative_intensity": 28, "raman_active": true, "kinetic_energy": "O 95%", "motion": "stretches Gd–O"}, {"frequency_cm-1": 454, "symmetry": "E (⊥ c)", "relative_intensity": 0, "raman_active": true, "kinetic_energy": "O 100%", "motion": "stretches Gd–O"}, {"frequency_cm-1": 800, "symmetry": "E (⊥ c)", "relative_intensity": 100, "raman_active": true, "kinetic_energy": "O 80%, Mo 20%", "motion": "stretches Mo–O antisymmetrically"}, {"frequency_cm-1": 893, "symmetry": "B2 (∥ c)", "relative_intensity": 50, "raman_active": true, "kinetic_energy": "O 79%, Mo 20%", "motion": "stretches Mo–O antisymmetrically"}, {"frequency_cm-1": 959, "symmetry": "A1", "relative_intensity": null, "raman_active": true, "kinetic_energy": "O 100%", "motion": "stretches Mo–O symmetrically"}]}, "structure": {"cell": {"a": 4.127, "c": 15.593}, "sites": [["Gd", "4e", 0, 0, 0.317], ["Mo", "2a", 0, 0, 0], ["O", "4d", 0, 0.5, 0.25], ["O", "8i", 0.2393, 0.2393, 0.0692]], "relaxed_in": "r²SCAN", "starting_structure": "a calculated one from the Alexandria database"}, "ground_state": {"method": "r²SCAN", "program": "dft", "energy_above_hull_meV_per_atom": 77, "magnetic_order": "antiferromagnetic"}, "notes_on_the_results": {"notes": ["The second strongest line, at 326 cm⁻¹, is 87% as strong as the strongest, so a small error could make them change places.", "The Born charges, as means over directions and each element's atoms, are 4.21 for Gd, 4.35 for Mo and −2.13 for O. A line's dipole needn't follow from the mean Born charges, since their principal values run from −4.15 to −0.72 for O.", "The remaining notes are on the crystal's structure and ground state.", "The crystal lies 77 meV per atom above another structure of this formula, one from the Materials Project in space group C2/c."]}, "run_times": {"this_property": ["r²SCAN finite-difference Γ-point phonons with their ground state (9 atoms, 64 k-points, spin-polarised): 84 s on 16 vCPUs (AMD EPYC).", "r²SCAN single point with Berry-phase polarisation, 8 runs (9 atoms, 6×6×6 k-mesh, spin-polarised): 17 to 29 s each on 4 vCPUs, summing to 3.1 min.", "r²SCAN single point with Berry-phase polarisation, 4 runs (9 atoms, 6×6×6 k-mesh, spin-polarised): 17 to 22 s each on 16 vCPUs (AMD EPYC), summing to 75 s.", "HSE06 single point (9 atoms, 25 k-points, spin-polarised): 15 s on 16 vCPUs (Intel Xeon).", "HSE06 DFPT permittivity and Born charges with their ground state (9 atoms, 25 k-points, further k-points of its own for the field's response, spin-polarised): 1.9 min on 16 vCPUs (Intel Xeon).", "Together these used 89 vCPU-minutes."]}}